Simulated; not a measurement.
{"formula": "Ba2CaSn2", "space_group": "C2/m", "property": "orbital make-up of the electronic states", "method": {"name": "r²SCAN, with Löwdin's projections of the states", "program": "our DFT code", "known_error": "In our tests on 61 crystals, our DFT code and VASP agreed within 0.05 eV on a centre and 1 point on a share nine times in ten, but another choice of orbitals often changes a share by 10 to 60% of itself, and typically moves a centre by 0.1 eV, or by 0.3 for an early metal's d and 0.7 for a metal's p."}, "notes": ["Our DFT code projects the states on free atoms' orbitals, made orthogonal by Löwdin's method, and our own script averages over energy, so counts and shares are approximate.", "A shell's centre is the mean energy of the middle 80% of its filled states, over all its element's atoms, and its marks are the means around their 10% and 90% points. Its count includes its share of the bonds, so a formally empty shell has one too.", "Energies are from the Fermi level, and states are counted down to −17 eV. A shell may have gaps between its marks, so its centre is a mean and needn't be a level. Weight in a distant band can pull a mark far out, and the centre too.", "Densities of states are of both spins, and are converged to about 5%, except beside narrow peaks and in dips. Those at the Fermi level are averaged over about 0.1 eV, so beside a steep edge they take in its tail.", "The rest of the states lies in shells that aren't named, such as most elements' outer s, or in no orbital, as between the atoms. Most metals' empty p shells aren't projected on, so their neighbours' counts and shares take in part of that weight.", "The empty d shells of Ba and Ca are projected on for the shares, and not for the counts.", "The d shells of Ba and Ca are wide enough to take in part of the neighbours' states, so their weight at the Fermi level can be too high.", "These states are calculated without spin–orbit coupling, which would split Ba 5p and Sn 5p."], "caution": "The crystal's structure or ground state is in some doubt; see the notes after the results.", "values": {"filled_shells": {"Ba 5p": {"electrons_per_atom": 6.0, "centre_eV": -14.19, "lower_mark_eV": -14.4, "upper_mark_eV": -14.0}, "Sn 5s": {"electrons_per_atom": 1.7, "centre_eV": -6.72, "lower_mark_eV": -7.8, "upper_mark_eV": -5.1}, "Sn 5p": {"electrons_per_atom": 4.0, "centre_eV": -1.31, "lower_mark_eV": -3.2, "upper_mark_eV": -0.4}}, "states_at_the_fermi_level_per_eV_per_atom": 0.078, "mean_states_per_eV_per_atom_in_ranges_from_the_fermi_level": {"−1.5 to 0 eV": 0.82, "−0.3 to 0 eV": 0.25, "0 to 0.3 eV": 0.33, "0 to 1.5 eV": 0.65}, "shares_at_the_fermi_level_percent": {"Sn 5p": 43, "Ba 5d": 36, "Ca 3d": 12, "Sn 5s": 2, "the rest": 7}, "states_at_the_fermi_level_per_eV_per_atom_of_its_element": {"Ba 5d": 0.071, "Ca 3d": 0.046, "Sn 5s": 0.004, "Sn 5p": 0.083}}, "structure": {"cell": {"a": 13.477, "b": 5.299, "c": 12.736, "beta": 119.91}, "sites": [["Ba", "4i", 0.0152, 0, 0.1812], ["Ba", "4i", 0.1759, 0, 0.5944], ["Ca", "4i", 0.2832, 0, 0.1293], ["Sn", "4i", 0.3718, 0, 0.9325], ["Sn", "4i", 0.4844, 0, 0.611]], "relaxed_in": "r²SCAN", "starting_structure": "a calculated one from the Alexandria database"}, "ground_state": {"method": "r²SCAN", "program": "our DFT code", "energy_above_hull_meV_per_atom": 71, "magnetic_order": "none"}, "notes_on_the_results": {"notes": ["Within 1.5 eV of the Fermi level the density of states, per eV and atom and averaged over about 0.1 eV, is highest (1.19) at −0.60 eV. It stays above half of that from −2.18 to −0.28 eV, which reaches beyond those 1.5 eV. Within 1.5 eV of the Fermi level it is lowest (0.078) at the Fermi level.", "The remaining notes are on the crystal's structure and ground state.", "The ground state's bands, in r²SCAN, touch or overlap only slightly, and that functional can close a real gap."]}, "run_times": {"this_property": ["Our DFT code, r²SCAN single point with density of states, 2 runs (10 atoms, 8×8×8 k-mesh, 14×14×14 k-mesh for the density of states): 2.3 to 2.6 min each on 16 vCPUs (AMD EPYC).", "Of these, the runs added for the analysis of the shells (methods run: r²SCAN) used 37 vCPU-minutes.", "Of these, the runs added for the analysis of the Fermi level (methods run: r²SCAN) used 42 vCPU-minutes.", "A calculation may also rest on runs that weren't added for it."]}}